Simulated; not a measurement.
{"formula": "ZnNi2WO6", "space_group": "R3", "property": "orbital make-up of the electronic states", "method": {"name": "r²SCAN+U (U = 2.4 eV on Ni and 3 eV on W), with Löwdin's projections of the states", "program": "our DFT code", "known_error": "In our tests on eleven compounds of Cr to Ni, VASP's U, which acts on other orbitals than our DFT code's, gave the d states 1 to 9 points more of the valence edge, in one made the lowest empty state another band's, and moved the d states' centre up by up to 0.4 eV and the anion's p down by up to 0.6 in the five where those were compared, while another choice of orbitals often changes a share by 10 to 60% of itself."}, "notes": ["Our DFT code projects the states on free atoms' orbitals, made orthogonal by Löwdin's method, and our own script averages over energy, so counts and shares are approximate.", "A shell's centre is the mean energy of the middle 80% of its filled states, over all its element's atoms, and its marks are the means around their 10% and 90% points. Its count includes its share of the bonds, so a formally empty shell has one too.", "What a shell has below the lowest energy that is counted, as in the 2s bands of N, O and F, is left out, so its count can be short.", "In our tests against measurement (in arXiv:1505.05245 and arXiv:2007.11150), r²SCAN put the d states of Zn and Cd 1.6 to 3.2 eV too high.", "Energies are from the valence-band top, and states are counted down to −12 eV, or −17 for Zn 3d. A shell may have gaps between its marks, so its centre is a mean and needn't be a level. Weight in a distant band can pull a mark far out, and the centre too.", "The U lowers the filled states of the shell that it acts on and raises the empty ones, so these figures depend on its size.", "The shares of the highest filled and the lowest empty state are means over any states that are degenerate with them. Those within 0.3 eV can differ, since a flatter band nearby can outweigh that state.", "The rest of the states lies in shells that aren't named, such as most elements' outer s, or in no orbital, as between the atoms. Most metals' empty p shells aren't projected on, so their neighbours' counts and shares take in part of that weight.", "These states are calculated without spin–orbit coupling, which would split W 5d.", "The remaining notes are on the crystal's structure and ground state.", "In our tests on oxides of divalent Mn or Ni, the gap in r²SCAN with a U was mostly too narrow, by up to 1.8 eV.", "r²SCAN+U can choose the wrong magnetic order, or give one to a crystal that really has none."], "values": {"filled_shells": {"Zn 3d": {"electrons_per_atom": 9.9, "centre_eV": -4.71, "lower_mark_eV": -5.9, "upper_mark_eV": -2.7}, "Ni 3d": {"electrons_per_atom": 8.2, "centre_eV": -2.61, "lower_mark_eV": -5.4, "upper_mark_eV": -0.8}, "W 5d": {"electrons_per_atom": 3.0, "centre_eV": -5.04, "lower_mark_eV": -6.5, "upper_mark_eV": -2.1}, "O 2p": {"electrons_per_atom": 5.1, "centre_eV": -3.31, "lower_mark_eV": -6.1, "upper_mark_eV": -0.8}}, "shares_within_0.3_eV_of_the_valence_band_top_percent": {"O 2p": 67, "Ni 3d": 26, "Zn 3d": 3, "W 5d": 1, "the rest": 2}, "shares_within_0.3_eV_of_the_conduction_band_bottom_percent": {"W 5d": 55, "O 2p": 19, "Ni 3d": 14, "the rest": 11}, "shares_of_the_highest_filled_state_percent": {"O 2p": 69, "Ni 3d": 25, "Zn 3d": 2, "W 5d": 1, "the rest": 2}, "shares_of_the_lowest_empty_state_percent": {"W 5d": 55, "O 2p": 17, "Ni 3d": 14, "the rest": 14}}, "structure": {"cell": {"a": 5.122, "c": 13.944}, "sites": [["Zn", "3a", 0, 0, 0], ["Ni", "3a", 0, 0, 0.2232], ["Ni", "3a", 0, 0, 0.724], ["W", "3a", 0, 0, 0.522], ["O", "9b", 0.0216, 0.6843, 0.1286], ["O", "9b", 0.0441, 0.3734, 0.2879]], "relaxed_in": "r²SCAN+U (U = 2.4 eV on Ni and 3 eV on W)", "starting_structure": "a calculated one, made by putting other elements into a structure from the Materials Project or the Crystallography Open Database and relaxing it with the learned potential PET-OMat"}, "ground_state": {"method": "r²SCAN+U", "program": "our DFT code", "energy_above_hull_meV_per_atom": 50, "magnetic_order": "antiferromagnetic"}, "run_times": {"this_property": ["Our DFT code, r²SCAN+U single point with density of states (20 atoms, 6×6×6 k-mesh, 13×13×13 k-mesh for the density of states, spin-polarised): 2.6 min on 16 vCPUs (AMD EPYC)."]}}